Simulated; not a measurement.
{"formula": "NaAg2PtBr8", "space_group": "P2/m", "property": "magnetic ground state among collinear orders", "method": {"name": "r²SCAN+rVV10", "program": "dft", "known_error": "On oxides and halides that come out as metals without a U in our tests, it told rightly whether a magnet has a net moment or is an antiferromagnet in 25 of 44, and gave moments to 32 of 38 that have no magnetic order. Its competing phases and elements may have used any of our builds. Put on one zero, their energies agreed within 0.13 meV per atom in nine of ten, but about one magnetic run in fifty ended in another state."}, "notes": ["The values leave out spin–orbit coupling."], "caution": "Some of these results are doubtful; see the notes after them.", "values": {"magnetic_order": "none", "kind_of_order_is_decided_in_this_method": true, "net_moment_μB_per_formula_unit": 0.0, "list_of_orders": [{"order": "parallel spins (0.2 μB on Ag)", "energy_meV_per_magnetic_atom": 0}, {"order": "no moments", "energy_meV_per_magnetic_atom": 5.8}]}, "structure": {"cell": {"a": 6.798, "b": 7.989, "c": 6.463, "beta": 113.44}, "sites": [["Na", "1a", 0, 0, 0], ["Ag", "2j", 0.5, 0.2274, 0], ["Pt", "1b", 0, 0.5, 0], ["Br", "2m", 0.2469, 0, 0.7183], ["Br", "2n", 0.2258, 0.5, 0.7784], ["Br", "4o", 0.2355, 0.2847, 0.2579]], "relaxed_in": "r²SCAN+rVV10", "starting_structure": "a calculated one from the Alexandria database"}, "ground_state": {"method": "r²SCAN+rVV10", "program": "dft", "energy_above_hull_meV_per_atom": 21}, "notes_on_the_results": {"notes": ["By their coarse meshes of k-points, the list's energies can be several meV off.", "This is the lowest state found from 11 collinear starts. The list's distances and energies, per Ag, are from rougher runs with fewer k-points, on the structure relaxed from parallel spins. With the two compared states relaxed and with the full k-points, this state lies 6.0 meV per Ag below parallel spins.", "The ground state's Fermi level lies about 0.3 eV below a gap of about 0.8 eV, with 1 hole between them for every 12 atoms.", "In our runs, under 1% of the halogen-rich crystals that began from a measured structure were metals without moments. So the real crystal may distort, split its valences or take moments, and have a gap, though HSE06 seldom opened one in such a metal's own structure."]}}